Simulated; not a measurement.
{"formula": "Hf2FeGe2", "space_group": "C2/m", "property": "orbital make-up of the electronic states", "method": {"name": "r²SCAN, with Löwdin's projections of the states", "program": "our DFT code", "known_error": "In our tests on 61 crystals, our DFT code and VASP agreed within 0.05 eV on a centre and 1 point on a share nine times in ten, but another choice of orbitals often changes a share by 10 to 60% of itself, and typically moves a centre by 0.1 eV, or by 0.3 for an early metal's d and 0.7 for a metal's p."}, "notes": ["Our DFT code projects the states on free atoms' orbitals, made orthogonal by Löwdin's method, and our own script averages over energy, so counts and shares are approximate.", "A shell's centre is the mean energy of the middle 80% of its filled states, over all its element's atoms, and its marks are the means around their 10% and 90% points. Its count includes its share of the bonds, so a formally empty shell has one too.", "Energies are from the Fermi level, and states are counted down to −12 eV, or −17 for Hf 5d, Ge 4s and Ge 4p. A shell may have gaps between its marks, so its centre is a mean and needn't be a level. Weight in a distant band can pull a mark far out, and the centre too.", "Densities of states are of both spins, and are converged to about 5%, except beside narrow peaks and in dips. Those at the Fermi level are averaged over about 0.1 eV, so beside a steep edge they take in its tail.", "The rest of the states lies in shells that aren't named, such as most elements' outer s, or in no orbital, as between the atoms. Most metals' empty p shells aren't projected on, so their neighbours' counts and shares take in part of that weight.", "These states are calculated without spin–orbit coupling, which would split Hf 5d.", "The remaining notes are on the crystal's structure and ground state.", "r²SCAN puts the magnetic metals Cr, Fe and Co too low in energy beside many of their compounds, so one that has been made can seem unstable, most of all where that element is among its competing phases.", "r²SCAN can give a metal moments that are too large, or that the real one lacks, and can choose the wrong order."], "caution": "The crystal's structure or ground state is in some doubt; see the notes after the results.", "structure": {"cell": {"a": 9.986, "b": 3.94, "c": 9.63, "beta": 118.23}, "sites": [["Hf", "4i", 0.0038, 0, 0.3275], ["Hf", "4i", 0.1878, 0, 0.1002], ["Fe", "4i", 0.2851, 0, 0.6338], ["Ge", "4i", 0.3537, 0, 0.4234], ["Ge", "4i", 0.4789, 0, 0.1214]], "relaxed_in": "r²SCAN", "starting_structure": "a calculated one from the Alexandria database"}, "values": {"filled_shells": {"Hf 5d": {"electrons_per_atom": 3.1, "centre_eV": -2.51, "lower_mark_eV": -7.2, "upper_mark_eV": -0.6}, "Fe 3d": {"electrons_per_atom": 6.9, "centre_eV": -2.41, "lower_mark_eV": -4.3, "upper_mark_eV": -0.7}, "Ge 4s": {"electrons_per_atom": 1.3, "centre_eV": -9.74, "lower_mark_eV": -11.5, "upper_mark_eV": -5.8}, "Ge 4p": {"electrons_per_atom": 3.1, "centre_eV": -3.85, "lower_mark_eV": -6.8, "upper_mark_eV": -1.7}}, "states_at_the_fermi_level_per_eV_per_atom": 0.4, "mean_states_per_eV_per_atom_in_ranges_from_the_fermi_level": {"−1.5 to 0 eV": 0.67, "−0.3 to 0 eV": 0.38, "0 to 0.3 eV": 0.46, "0 to 1.5 eV": 0.49}, "shares_at_the_fermi_level_percent": {"Hf 5d": 50, "Fe 3d": 35, "Ge 4p": 9, "Ge 4s": 1, "the rest": 5}, "states_at_the_fermi_level_per_eV_per_atom_of_its_element": {"Hf 5d": 0.5, "Fe 3d": 0.69, "Ge 4s": 0.008, "Ge 4p": 0.094}}, "ground_state": {"method": "r²SCAN", "program": "our DFT code", "energy_above_hull_meV_per_atom": 40, "magnetic_order": "antiferromagnetic"}, "notes_on_the_results": {"notes": ["Within 1.5 eV of the Fermi level the density of states, per eV and atom and averaged over about 0.1 eV, is highest (1.08) at −1.05 eV. Within 1.5 eV of the Fermi level it is lowest (0.37) at −0.10 eV.", "The remaining notes are on the crystal's structure and ground state.", "In its magnetic order, a distortion shifts atoms by up to 0.03 Å, which is averaged out in the structure that is given."]}, "run_times": {"this_property": ["Our DFT code, r²SCAN single point with density of states (40 atoms, 100 k-points, 648-point k-mesh for the density of states, spin-polarised): 23 min on 16 vCPUs (AMD EPYC)."]}}